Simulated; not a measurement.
{"molecule": "TiS", "what": "How titanium monosulfide ionises, takes up an electron and breaks into ions, in the gas", "formula": "STi", "about": "Each species is calculated as one molecule in vacuum, in its lowest form found. Molecules are chosen to fill series, and some have never been made.", "series": ["The ions of MS, in the gas", "Ions by the loss of S from MS, in the gas"], "method": {"program": "PySCF 2.15.1, with density fitting. Our own code converges most of its orbitals, by direct minimisation, moves the atoms, and does some of its sums in a faster order.", "structures": "Relaxed in ωB97X-D3(BJ) and def2-TZVP (def2-SVP on C and H past 12 atoms), with core potentials beyond Kr, and with diffuse s and p functions for an anion. Differences of its forces gave the harmonic vibrations. Hirshfeld's charges and spins rest on spherical, spin-restricted Hartree–Fock atoms in their ground configurations, with fractional fillings.", "search": "A neutral's shapes, conformers and spins were searched with the learned potential OrbMol-v2, and then with DFT. Each ion was relaxed in its likely spins, first in def2-SVP, from the neutral's structure, from forms that the potential proposed and, with up to 8 atoms, from stretched and bent ones. It's the lowest form that any start reached, even if its bonds changed. Other isomers weren't searched for, and may lie lower.", "energies": "Differences of single points on those structures, with all electrons and scalar relativity (X2C), in x2c-TZVPPall with diffuse s, p and d functions (on H, x2c-TZVPall with a diffuse s). Each electronic state is the lowest found in ωB97X-D3(BJ), and the other methods start from it. Open shells are unrestricted, and so is a singlet where that was found to lower it. The main method is ωB97M-V, whose VV10 term is added after convergence, and B2GP-PLYP is a double hybrid. Each species has the spin that is lowest in ωB97M-V, unless all three other functionals put another lower. PBE0, and r²SCAN more so, tend to spread a hole or an extra electron too widely, which makes such ions too stable. An anion counts only if it holds its electron, in ωB97M-V and at its own structure, since the energy of one that doesn't depends on the basis.", "CCSD(T)": "On BHandHLYP's determinant of the same state, in x2c-QZVPPall with diffuse s to f functions (on H, x2c-TZVPPall with diffuse s and p). The empty orbitals are cut to the natural ones with fillings over about 10⁻⁴, and MP2 adds the rest. The valence is correlated, with the outer core of groups 1 to 12 and the filled d shell of groups 13 and 14. It isn't extrapolated to a complete basis.", "shared_terms": "Every method's value includes the same spin–orbit shift, from two-component X2C with Boettger's screening, in a split-valence basis, with 30% exact and 70% non-collinear Slater exchange, whose spin part is scaled where a transition metal's spin would otherwise change. In tests that scaling itself lowered a state by up to 0.14 eV (2% of an ionisation energy), and which states had it isn't recorded. The shift can also miss much of a degenerate level's lowering, which matters most in small radicals of heavy metals. Adiabatic values and thresholds are for 0 K, with the same unscaled zero-point energies. Vertical ones have none. An affinity is positive where the anion lies below the neutral."}, "checks_against_measurements": ["On 24 measured vertical ionisation energies of transition metals' compounds (d⁰ and d¹⁰ halides and oxides, metallocenes and two carbonyls), ωB97M-V is off by a mean of 0.22 eV (2.3%), which passes the limit of 5% that was set beforehand, as do its trends. It had no case like this one, so this counts as unchecked.", "On 23 measured adiabatic ionisation energies of transition metals' compounds (small oxides, carbonyls, Cp compounds and three monofluorides), ωB97M-V is off by a mean of 0.22 eV (2.9%), which passes the limit of 5% that was set beforehand, as do its trends. It had no case like this one, so this counts as unchecked.", "On 36 measured adiabatic electron affinities of transition metals' compounds (mostly oxides and carbonyls, with only two halides), ωB97M-V is off by a mean of 0.20 eV (9.8%), which passes the limit of 12% that was set beforehand, as do its trends. It had no case like this one, so this counts as unchecked.", "On 14 measured vertical detachment energies (two thirds of them of metal halides' closed-shell anions), ωB97M-V is off by a mean of 0.13 eV (2.7%), but that is too few to judge. It gave no value for 1 more. Its mean signed error is -2.0%, and its largest is 0.22 eV. Its differences between related molecules are 17% off, and 5 of the 5 that are clearly not zero have the right sign. The other methods' mean errors are PBE0-D3(BJ) 11.1% on 14, r²SCAN-D4 15.0% on 14, B2GP-PLYP-D3(BJ) 5.4% on 14, CCSD(T) 1.2% on 14.", "On 16 measured thresholds of dissociative ionisation (of halomethanes, three hydrides and three carbonyls), ωB97M-V is off by a mean of 0.25 eV (2.1%), which passes the limit of 3% that was set beforehand, as do its trends. It had no case like this one, so this counts as unchecked.", "Vertical affinities and the other thresholds have no check of their own."], "check_of_the_search": "120 of these molecules, of up to 25 atoms, were drawn at random and calculated again from other starts, with twice the search. Of 63 main-group ones, 59 kept their ionisation energies and adiabatic affinity within 0.05 eV (about 0.5% of an ionisation energy), and in 1 a value changed by over 0.2 eV or only one search found the ion. Of 57 with a transition metal, 54 kept their ionisation energies and adiabatic affinity within 0.05 eV (about 0.5% of an ionisation energy), and in none a value changed by over 0.2 eV or only one search found the ion.", "check_in_a_second_code": "Psi4 1.11 repeated ωB97M-V's single points for 56 small molecules drawn at random, from its own first guess and with no search for the electronic state. Of 99 adiabatic ionisation energies and affinities, 88 agree within 0.02 eV (about 0.2% of an ionisation energy, or 1% of an affinity), and 9 differ by over 0.1 eV. In 8 of those Psi4's total energies are the higher, as they would be if it stopped in a higher state. The median difference is 0.3 meV. ", "doubts": ["Some of these results are doubtful; see the notes after them."], "ionisation": {"vertical_ionisation_energy": {"eV": {"ωB97M-V": 7.05, "PBE0-D3(BJ)": 7.17, "r²SCAN-D4": 7.18, "B2GP-PLYP-D3(BJ)": 7.04, "CCSD(T)": 7.0}, "agreement": "They agree on its sign, and span 0.18 eV (3% of ωB97M-V's).", "of_which_eV": {"spin–orbit": 0.0}}, "adiabatic_ionisation_energy": {"eV": {"ωB97M-V": 7.02, "PBE0-D3(BJ)": 7.16, "r²SCAN-D4": 7.19, "B2GP-PLYP-D3(BJ)": 6.92, "CCSD(T)": 6.99}, "agreement": "They agree on its sign, and span 0.27 eV (4% of ωB97M-V's).", "of_which_eV": {"zero-point": 0.0, "spin–orbit": 0.0}}, "the_ion's_relaxation_from_the_neutral's_structure_in_ωB97M-V_eV": -0.03, "the_orbital_that_is_emptied_in_ωB97M-V": {"percent_on": {"Ti 4s": 62, "Ti 3d": 32}, "rms_radius_Å": 1.7, "without_that_electron_it_is_a": "doublet"}}, "attachment": {"vertical_electron_affinity": {"eV": {"ωB97M-V": 1.42, "PBE0-D3(BJ)": 1.23, "r²SCAN-D4": 1.13, "B2GP-PLYP-D3(BJ)": 1.19, "CCSD(T)": 1.46}, "agreement": "They agree on its sign, and span 0.33 eV (23% of ωB97M-V's).", "of_which_eV": {"spin–orbit": 0.0}}, "adiabatic_electron_affinity": {"eV": {"ωB97M-V": 1.46, "PBE0-D3(BJ)": 1.28, "r²SCAN-D4": 1.19, "B2GP-PLYP-D3(BJ)": 1.23, "CCSD(T)": 1.5}, "agreement": "They agree on its sign, and span 0.31 eV (21% of ωB97M-V's).", "of_which_eV": {"zero-point": 0.01, "spin–orbit": 0.0}}, "anion's_vertical_detachment_energy": {"eV": {"ωB97M-V": 1.5, "PBE0-D3(BJ)": 1.31, "r²SCAN-D4": 1.21, "B2GP-PLYP-D3(BJ)": 1.3, "CCSD(T)": 1.53}, "agreement": "They agree on its sign, and span 0.32 eV (21% of ωB97M-V's).", "of_which_eV": {"spin–orbit": 0.0}}, "the_ion's_relaxation_from_the_neutral's_structure_in_ωB97M-V_eV": -0.04, "the_extra_electron's_orbital_in_the_relaxed_anion_in_ωB97M-V": {"percent_on": {"Ti 4s": 74, "Ti 3d": 6, "beyond the free atoms' filled and partly filled shells": 15}, "rms_radius_Å": 2.4, "without_that_electron_it_is_a": "triplet"}}, "breaking": {"a_threshold_is": "The least energy that an electron has to bring, for two parts at rest in their lowest forms. An ion can appear later than that, since no barrier or rate of breaking is calculated, and attachment happens only at the molecule's resonances, which aren't calculated either. A negative threshold means that the step gives out energy. To break a bond into neutrals or an ion pair, an electron usually has to excite the molecule first, which can take several eV more than the energy given. Only the breaks that are listed were calculated, and another, such as one within a ligand or the loss of H2 or HX, may need less.", "breaks": [{"parts": [{"species": "Ti", "name": "titanium atom", "spins": {"Ti": "triplet", "Ti⁺": "quartet", "Ti⁻": "quartet"}, "in_ωB97M-V_eV": {"adiabatic ionisation energy": 6.6, "adiabatic electron affinity": 0.06}}, {"species": "S", "name": "sulfur atom", "spins": {"S": "triplet", "S⁺": "quartet", "S⁻": "doublet"}, "in_ωB97M-V_eV": {"adiabatic ionisation energy": 10.38, "adiabatic electron affinity": 2.13}}], "thresholds": [{"bond dissociation energy at 0 K": "TiS → Ti + S", "eV": {"ωB97M-V": 4.37, "PBE0-D3(BJ)": 4.91, "r²SCAN-D4": 5.54, "B2GP-PLYP-D3(BJ)": 4.51, "CCSD(T)": 4.56}, "agreement": "They agree on its sign, and span 1.17 eV (27% of ωB97M-V's).", "of_which_eV": {"zero-point": -0.04, "spin–orbit": -0.01}}, {"dissociative ionisation": "e⁻ + TiS → Ti⁺ + S + 2 e⁻", "eV": {"ωB97M-V": 10.97, "PBE0-D3(BJ)": 11.32, "r²SCAN-D4": 11.65, "B2GP-PLYP-D3(BJ)": 11.33, "CCSD(T)": 11.64}, "agreement": "They agree on its sign, and span 0.68 eV (6% of ωB97M-V's).", "of_which_eV": {"zero-point": -0.04, "spin–orbit": -0.01}, "dissociation_energy_of_TiS⁺_into_these_in_ωB97M-V_eV": 3.96}, {"dissociative ionisation": "e⁻ + TiS → Ti + S⁺ + 2 e⁻", "eV": {"ωB97M-V": 14.76, "PBE0-D3(BJ)": 15.3, "r²SCAN-D4": 15.91, "B2GP-PLYP-D3(BJ)": 14.77, "CCSD(T)": 14.81}, "agreement": "They agree on its sign, and span 1.15 eV (8% of ωB97M-V's).", "of_which_eV": {"zero-point": -0.04, "spin–orbit": -0.01}, "dissociation_energy_of_TiS⁺_into_these_in_ωB97M-V_eV": 7.74}, {"dissociative attachment": "e⁻ + TiS → Ti⁻ + S", "eV": {"ωB97M-V": 4.32, "PBE0-D3(BJ)": 4.52, "r²SCAN-D4": 4.7, "B2GP-PLYP-D3(BJ)": 4.63, "CCSD(T)": 4.66}, "agreement": "They agree on its sign, and span 0.38 eV (9% of ωB97M-V's).", "of_which_eV": {"zero-point": -0.04, "spin–orbit": -0.01}, "dissociation_energy_of_TiS⁻_into_these_in_ωB97M-V_eV": 5.78}, {"dissociative attachment": "e⁻ + TiS → Ti + S⁻", "eV": {"ωB97M-V": 2.25, "PBE0-D3(BJ)": 2.84, "r²SCAN-D4": 3.41, "B2GP-PLYP-D3(BJ)": 2.51, "CCSD(T)": 2.54}, "agreement": "They agree on its sign, and span 1.16 eV (52% of ωB97M-V's).", "of_which_eV": {"zero-point": -0.04, "spin–orbit": -0.03}, "dissociation_energy_of_TiS⁻_into_these_in_ωB97M-V_eV": 3.71}, {"ion pair": "e⁻ + TiS → Ti⁺ + S⁻ + e⁻", "eV": {"ωB97M-V": 8.85, "PBE0-D3(BJ)": 9.25, "r²SCAN-D4": 9.52, "B2GP-PLYP-D3(BJ)": 9.33, "CCSD(T)": 9.62}, "agreement": "They agree on its sign, and span 0.77 eV (9% of ωB97M-V's).", "of_which_eV": {"zero-point": -0.04, "spin–orbit": -0.02}}]}], "notes": ["In ωB97M-V the lowest dissociative ionisation here is e⁻ + TiS → Ti⁺ + S + 2 e⁻, at 10.97 eV. It's the lowest in the other methods too.", "In ωB97M-V the lowest dissociative attachment here is e⁻ + TiS → Ti + S⁻, at 2.25 eV. It's the lowest in the other methods too."]}, "structures": [{"species": "TiS", "spin": "triplet", "⟨S²⟩_in_ωB97M-V": 2.03, "spins_relaxed": ["singlet", "triplet"], "electronic_energies_of_other_low_spins_over_this_one_eV": {"singlet": {"ωB97M-V": 0.3, "PBE0-D3(BJ)": 0.47, "r²SCAN-D4": 0.42, "B2GP-PLYP-D3(BJ)": 0.25, "note": "This is a mixture of spins (⟨S²⟩ is 1.01 in ωB97M-V), so the pure singlet's gap may differ much. It's probably about twice as large."}}, "starts_relaxed": {"by the learned potential": 18, "by DFT": 6}, "in_ωB97X-D3(BJ)": {"parts": [{"part": "Ti", "count": 1, "Hirshfeld_charge_e": 0.42, "Hirshfeld_spin": 2.11}, {"part": "S", "count": 1, "distances_Å": {"Ti–S": 2.059}, "Hirshfeld_charge_e": -0.42, "Hirshfeld_spin": -0.11}], "zero_point_energy_eV": 0.038, "harmonic_wavenumbers_cm⁻¹": "607", "atoms_Å": "Ti 0.000 0.000 0.000; S -1.721 0.422 1.048"}}, {"species": "TiS⁺", "spin": "doublet", "⟨S²⟩_in_ωB97M-V": 0.8, "spins_relaxed": ["doublet", "quartet"], "starts_relaxed": {"by DFT": 5}, "in_ωB97X-D3(BJ)": {"parts": [{"part": "Ti", "count": 1, "Hirshfeld_charge_e": 1.09, "Hirshfeld_spin": 1.23}, {"part": "S", "count": 1, "distances_Å": {"Ti–S": 2.003}, "Hirshfeld_charge_e": -0.09, "Hirshfeld_spin": -0.23}], "zero_point_energy_eV": 0.041, "harmonic_wavenumbers_cm⁻¹": "668", "atoms_Å": "Ti 0.000 0.000 0.000; S -1.692 0.356 1.013"}}, {"species": "TiS⁻", "spin": "doublet", "⟨S²⟩_in_ωB97M-V": 0.93, "spins_relaxed": ["doublet", "quartet"], "electronic_energies_of_other_low_spins_over_this_one_eV": {"quartet": {"ωB97M-V": 0.44, "PBE0-D3(BJ)": 0.3, "r²SCAN-D4": 0.21, "B2GP-PLYP-D3(BJ)": 0.43}}, "starts_relaxed": {"by DFT": 8}, "in_ωB97X-D3(BJ)": {"parts": [{"part": "Ti", "count": 1, "Hirshfeld_charge_e": -0.37, "Hirshfeld_spin": 1.09}, {"part": "S", "count": 1, "distances_Å": {"Ti–S": 2.125}, "Hirshfeld_charge_e": -0.63, "Hirshfeld_spin": -0.1}], "zero_point_energy_eV": 0.033, "harmonic_wavenumbers_cm⁻¹": "526", "atoms_Å": "Ti 0.000 0.000 0.000; S -1.794 0.378 1.074"}}], "notes_on_the_results": {"doubts": ["ωB97M-V is 0.77 eV from CCSD(T) for e⁻ + TiS → Ti⁺ + S⁻ + e⁻ (and over 0.35 eV for 1 more threshold), so the main value is unsure.", "CCSD(T) is unsure, since its triples move it by 0.74 eV for e⁻ + TiS → Ti⁺ + S + 2 e⁻ (and over 0.6 eV for 3 more thresholds).", "In the reference determinant of B2GP-PLYP-D3(BJ), TiS⁺ is a mixture of spins (⟨S²⟩ is 0.95, against 0.75 for a pure doublet), which makes B2GP-PLYP-D3(BJ) less sure.", "In ωB97M-V, TiS⁻ is a mixture of spins (⟨S²⟩ is 0.93, against 0.75 for a pure doublet), and no energy is corrected for that.", "The methods disagree on the spin of Ti: the quintet is lower in r²SCAN-D4, by up to 0.37 eV. The relaxed Ti is taken as the triplet in every method.", "In the reference determinant of CCSD(T), TiS⁺ at the neutral's structure is a mixture of spins (⟨S²⟩ is 0.94, against 0.75 for a pure doublet), which makes CCSD(T) and B2GP-PLYP-D3(BJ) less sure.", "In the reference determinant of CCSD(T), TiS⁻ at the neutral's structure is a mixture of spins (⟨S²⟩ is 1.22, against 0.75 for a pure doublet), which makes CCSD(T) and B2GP-PLYP-D3(BJ) less sure."]}, "run_times": ["search over shapes, conformers and spins, with the learned potential OrbMol-v2 (2 atoms): 14 s on 4 vCPUs (AMD EPYC).", "ωB97X-D3(BJ) relaxations of a neutral species, with its vibrations, and its single points in four functionals and with spin–orbit coupling, and its ions at that structure, its Hartree–Fock orbitals and its dipole in small fields, in PySCF, 3 runs (1 to 2 atoms): 23 to 224 s each on 4 vCPUs (AMD EPYC, Intel Xeon).", "CCSD(T) in a quadruple-zeta basis, in PySCF, 9 runs (1 to 2 atoms): 6 to 123 s each on 4 vCPUs (AMD EPYC, Intel Xeon).", "ωB97X-D3(BJ) relaxations of a cation, with its vibrations, and its single points in four functionals and with spin–orbit coupling, in PySCF, 3 runs (1 to 2 atoms): 10 to 91 s each on 4 vCPUs (AMD EPYC).", "ωB97X-D3(BJ) relaxations of an anion, with its vibrations, and its single points in four functionals and with spin–orbit coupling, in PySCF, 3 runs (1 to 2 atoms): 16 to 204 s each on 4 vCPUs (AMD EPYC)."]}